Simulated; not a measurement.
{"formula": "Ga2Se3", "space_group": "I4_1md", "property": "electronic permittivity and Born charges", "method": {"name": "HSE06 perturbation theory, with the ions held, on the structure from r²SCAN+rVV10", "program": "dft", "known_error": "In our tests of HSE06 on 19 crystals without moments, the electronic permittivity was typically 2% from the measured one, and at worst 35% too low."}, "notes": ["Those differ slightly, which adds to the error of any difference between the runs, and can by itself fail a check.", "The indices and the reflectance, at normal incidence, hold well below the gap and above the vibrations, and the polarisability is by Clausius and Mossotti's relation. A single permittivity is a mean over directions, and the single index and the reflectance follow from the mean electronic permittivity. The principal indices are listed lowest first, and the birefringence is their spread.", "Tensors have x along a and y in the plane of a and b, and a Born tensor is that of the atom at its site's listed position, with a row for each direction of the field. An element's sites are numbered in the structure's order.", "The structure's stability wasn't tested in HSE06.", "The remaining notes are on the crystal's structure and ground state.", "The gap in r²SCAN+rVV10 is typically 20 to 30% too narrow, by our tests."], "caution": "Some of these results are doubtful; see the notes after them.", "structure": {"cell": {"a": 7.072, "c": 10.95}, "sites": [["Ga", "8b", 0, 0.2328, 0], ["Se", "4a", 0, 0, 0.6212], ["Se", "8b", 0, 0.2454, 0.22]], "relaxed_in": "r²SCAN+rVV10", "starting_structure": "a calculated one from the Open Quantum Materials Database"}, "values": {"electronic_permittivity": 5.41, "refractive_index": 2.33, "principal_refractive_indices": [2.28, 2.348, 2.348], "birefringence": 0.067, "reflectance_below_the_gap": 0.159, "electronic_polarisability_Å3_per_formula_unit": 19.4, "electronic_permittivity_tensor": [[5.51, 0, 0], [0, 5.51, 0], [0, 0, 5.2]], "born_charges_e": [{"site": "Ga", "mean": 2.4, "tensor": [[1.59, 0, 0], [0, 3.34, 0.26], [0, 0.77, 2.26]]}, {"site": "Se1", "mean": -1.47, "tensor": [[-2.66, 0, 0], [0, -0.64, 0], [0, 0, -1.12]]}, {"site": "Se2", "mean": -1.66, "tensor": [[-1.82, 0, 0], [0, -1.46, -0.64], [0, -0.59, -1.69]]}]}, "measured": ["Measured on Ga2Se3 (phase not stated): electronic permittivity 8.9.", "Measured on Ga2Se3 (F-43m): refractive index 2.7 (Wemple-DiDomenico fit to the index from reflectance below the gap)."], "ground_state": {"method": "r²SCAN+rVV10", "program": "dft", "energy_above_hull_meV_per_atom": 27, "magnetic_order": "none"}, "notes_on_the_results": {"notes": ["The field's k-mesh was a little too coarse. So HSE06's response is corrected by two thirds of the change that r²SCAN shows from that mesh to a converged one, since HSE06's electronic permittivity changed by about that share in our tests. Uncorrected, the mean electronic permittivity is 5.23.", "The remaining notes are on the crystal's structure and ground state.", "The crystal lies 27 meV per atom above another structure of this formula, a measured one (COD 2020137) in space group Cc."]}, "run_times": {"this_property": ["HSE06 single point (10 atoms, 16 k-points): 17 s on 16 vCPUs (AMD EPYC).", "HSE06 DFPT permittivity and Born charges with their ground state (10 atoms, 16 k-points): 5.2 min on 16 vCPUs (AMD EPYC).", "r²SCAN DFPT permittivity and Born charges with their ground state (10 atoms, 16 k-points): 2.2 min on 4 vCPUs (AMD EPYC).", "r²SCAN DFPT permittivity and Born charges with their ground state (10 atoms, 75 k-points, further k-points of its own for the field's response): 41 s on 16 vCPUs (AMD EPYC).", "Together these used 1.8 vCPU-hours."]}}